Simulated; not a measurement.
{"formula": "LaNi2RhGa4", "space_group": "R-3m", "property": "plasma frequency and Fermi velocity", "method": {"name": "r²SCAN", "program": "The DFT code and BoltzTraP2 26.3.1", "known_error": "In our tests on 28 metals, its plasma frequencies missed the measured ones by 13% in the median and were mostly too high, most of all in the magnets Fe and FeSn, at 1.7 and 2.6 times the measured."}, "notes": ["BoltzTraP2 interpolated the bands from 198 irreducible k-points. The sums over the Fermi surface are at 300 K, without spin–orbit coupling. The plasma frequency is Drude's, unscreened. All electrons are taken to have one mean free path λ, which isn't calculated. Correlations that make electrons heavier are left out."], "structure": {"cell": {"a": 4.099, "c": 27.408}, "sites": [["La", "3a", 0, 0, 0], ["Ni", "6c", 0, 0, 0.2262], ["Rh", "3b", 0, 0, 0.5], ["Ga", "6c", 0, 0, 0.1306], ["Ga", "6c", 0, 0, 0.4067]], "relaxed_in": "r²SCAN", "starting_structure": "a calculated one from the Alexandria database"}, "values": {"plasma_frequency_eV": 3.98, "rms_fermi_velocity_1e5_m_per_s": 5.04, "resistivity_times_mean_free_path_1e-16_ohm_m2": 16.2, "lowest_plasma_frequency_eV": 2.66, "highest_plasma_frequency_eV": 4.5, "resistivity_times_mean_free_path_along_best_axis_1e-16_ohm_m2": 13.2, "resistivity_times_mean_free_path_along_worst_axis_1e-16_ohm_m2": 30.2}, "ground_state": {"method": "r²SCAN", "program": "dft", "energy_above_hull_meV_per_atom": 75, "magnetic_order": "none"}, "notes_on_the_results": {"notes": ["The plasma frequency is 4.50 eV in the ab plane and 2.66 along c, with a root mean square of 3.98. On their own k-mesh, these sums have 0.40 states per eV and atom at the Fermi level.", "The resistivity times λ is 13.2 × 10⁻¹⁶ Ω m² in the ab plane and 30.2 along c, with a harmonic mean of 16.2."]}, "run_times": {"this_property": ["r²SCAN single point with band energies (8 atoms, 432 k-points, bands at 80 k-points): 17 s on 4 vCPUs (AMD EPYC).", "r²SCAN single point with band energies, 2 runs (8 atoms, 432 k-points): 10 s (bands at 198 k-points) and 14 s (bands at 320 k-points) on 16 vCPUs (AMD EPYC).", "BoltzTraP2, band interpolation and Boltzmann transport, 2 runs (8 atoms, 5 bands): 4 s (80 irreducible k-points) and 4 s (198 irreducible k-points) on 4 vCPUs (AMD EPYC).", "Together these used 8.1 vCPU-minutes."]}}